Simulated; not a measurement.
{"formula": "Co2Ti3Sb(PO4)6", "space_group": "P1", "property": "refractive index and optical absorption", "method": {"name": "r²SCAN+U by independent particles, moved to HSE06's gap, without excitons, local fields, phonons or spin–orbit coupling", "program": "dft", "known_error": "We have no test on magnets, and in our tests on 54 other crystals with direct gaps over 1.2 eV, it missed the refractive index measured below the gap by 3% on average."}, "notes": ["HSE06 can hold up moments and open a false gap in a compound that is really a metal, as many with one d electron or a mixed valence are.", "The onsets share the error of HSE06's gap. In our tests on 44 magnetic insulators of 3d metals, HSE06 missed the measured gap, mostly an edge of absorption, by 0.7 eV on average, and was usually too wide.", "The remaining notes are on the crystal's structure and ground state.", "In our tests on oxides, the gap in r²SCAN with a U missed measured ones by 0.5 eV on average, and was about as often too wide as too narrow.", "r²SCAN+U can choose the wrong magnetic order, or give one to a crystal that really has none.", "With a U, an order of the d orbitals can distort a crystal far more than it really does."], "caution": "Some of these results are doubtful; see the notes after them.", "structure": {"cell": {"a": 8.418, "b": 8.433, "c": 8.46, "alpha": 62.15, "beta": 62.14, "gamma": 62.23}, "sites": [["Co", "1a", 0, 0, 0], ["Co", "1a", 0.4906, 0.5005, 0.5012], ["Ti", "1a", 0.3466, 0.3483, 0.3509], ["Ti", "1a", 0.6453, 0.6472, 0.6414], ["Ti", "1a", 0.8555, 0.8538, 0.856], ["Sb", "1a", 0.157, 0.1559, 0.1474], ["P", "1a", 0.047, 0.749, 0.4529], ["P", "1a", 0.2465, 0.5568, 0.9254], ["P", "1a", 0.4575, 0.049, 0.7431], ["P", "1a", 0.5564, 0.928, 0.2441], ["P", "1a", 0.7441, 0.4556, 0.0452], ["P", "1a", 0.9298, 0.2464, 0.5594], ["O", "1a", 0.0526, 0.9109, 0.2614], ["O", "1a", 0.0877, 0.7511, 0.9327], ["O", "1a", 0.0988, 0.3118, 0.4914], ["O", "1a", 0.1801, 0.4288, 0.9084], ["O", "1a", 0.2382, 0.5915, 0.437], ["O", "1a", 0.2652, 0.0531, 0.9037], ["O", "1a", 0.311, 0.4772, 0.0944], ["O", "1a", 0.4057, 0.598, 0.7342], ["O", "1a", 0.4223, 0.9189, 0.1789], ["O", "1a", 0.4408, 0.2406, 0.5862], ["O", "1a", 0.4847, 0.0965, 0.3074], ["O", "1a", 0.5111, 0.8892, 0.6707], ["O", "1a", 0.5845, 0.4364, 0.2346], ["O", "1a", 0.5923, 0.7357, 0.4034], ["O", "1a", 0.6198, 0.0044, 0.8099], ["O", "1a", 0.6762, 0.512, 0.8814], ["O", "1a", 0.7377, 0.4053, 0.5941], ["O", "1a", 0.7514, 0.9307, 0.0862], ["O", "1a", 0.8082, 0.6185, 0.0052], ["O", "1a", 0.887, 0.6785, 0.5012], ["O", "1a", 0.9059, 0.2643, 0.0493], ["O", "1a", 0.9277, 0.1804, 0.4231], ["O", "1a", 0.9333, 0.0874, 0.7527], ["O", "1a", 0.9995, 0.8119, 0.6186]], "relaxed_in": "r²SCAN+U (U = 2.3 eV on Co and 1.4 eV on Ti)", "starting_structure": "a calculated one from the Alexandria database"}, "values": {"refractive_index_at_long_wavelengths": 1.86, "electronic_permittivity": 3.45, "refractive_index_at_589_nm": 1.91, "refractive_index_at_589_nm_by_polarisation": {"at 55° from b": 1.89, "at 45° from c": 1.9, "at 25° from a": 1.93}, "birefringence_at_long_wavelengths": 0.008, "birefringence_at_589_nm": 0.039, "abbe_number": null, "onset_of_direct_absorption_at_1_per_μm_eV": 1.62, "onset_above_band_gap_eV": 0.05, "onset_of_direct_absorption_at_10_per_μm_eV": 4.4, "direct_absorption_at_589_nm_per_μm": 0.53, "efficiency_of_an_ideal_solar_cell_0.5_μm_thick_by_direct_absorption_percent": 8.8}, "ground_state": {"method": "r²SCAN+U", "program": "dft", "energy_above_hull_meV_per_atom": 58, "magnetic_order": "ferrimagnetic", "kind_of_order_is_decided_in_this_method": false}, "notes_on_the_results": {"notes": ["Every transition is moved up by 0.91 eV, which makes the least direct gap 1.59 eV, as in HSE06. That is also its band gap, to within 0.02 eV.", "The transition across r²SCAN+U's least direct gap, at Γ, is forbidden or nearly so: its Kane energy 2|p|²/m is under 0.01 eV. No transition at that point up to 3.0 eV higher has a mean Kane energy of 1 eV.", "Some polarisation reaches 1 per μm at 1.60 eV, but from 2.40 to 2.92 eV none does, and only at 3.27 eV do they all. The first polarisation lies at 44° from a and the last at 20° from b, 84° apart. In between, the strongest absorption falls back to 0.00 per μm, at 2.57 eV.", "Up to 9 eV, the mean ε₂, smoothed by 0.1 eV, has peaks of 0.31 at 3.4 eV, 3.1 at 5.3 eV, 3.1 at 6.6 eV and 2.4 at 8.3 eV.", "Light of 589 nm lies above the direct gap, so the index there is the real part of a complex one, which we haven't tested and which can change fast with the wavelength. The mean index rises by 0.0925 from 656 to 486 nm, for an Abbe number of 9.8, which doesn't count, since the crystal absorbs at or near those wavelengths.", "Sunlight (AM1.5G) offers 26.5 mA/cm² above the band gap of 1.57 eV, of which a film 500 nm thick on a mirror, with no reflection at its front, absorbs 7.7. With only the radiative loss of a perfect absorber with that gap, a film's efficiency would be 8.8%. That is as uncertain as the absorption near the edge.", "The shift exceeds the gap that it corrects, so the strength of the absorption near the edge is uncertain. Where that absorption is strong, the index is uncertain too, even at long wavelengths. In a magnet one shift for all transitions is crude, and those within an ion's own shell, which colour many such crystals, are missing. If p, d or f levels of Sb form a band edge, spin–orbit coupling mixes them, which can brighten a weak or forbidden transition, though not one that parity forbids, and can shrink the spread between polarisations.", "A weaker band lies below the main absorption, and the onset at 1 per μm may be either's.", "The remaining notes are on the crystal's structure and ground state.", "The crystal's relaxation began in space group R3 with 36 atoms in the primitive cell, and didn't keep that symmetry.", "The magnetic order is undecided, since the lowest states are too close to rank with confidence."]}, "run_times": {"this_property": ["HSE06 single point with band energies (36 atoms, 3×3×3 k-mesh, bands at 7 k-points, spin-polarised): 2.8 min on 32 vCPUs (AMD EPYC).", "r²SCAN+U single point with independent-particle optics (36 atoms, 144 k-points, 72-point k-mesh for the optics, 257 bands, k·p interpolation between the k-points, spin-polarised): 6.2 min on 16 vCPUs (AMD EPYC).", "r²SCAN+U single point with independent-particle optics (36 atoms, 144 k-points, 1 k-point for the optics, 70 empty bands, spin-polarised): 14 min on 16 vCPUs (AMD EPYC).", "Together these used 6.8 vCPU-hours."]}}